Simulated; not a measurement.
{"formula": "PO2F", "space_group": "P2_12_12_1", "property": "Pockels effect", "method": {"name": "r²SCAN perturbation theory for χ⁽²⁾, the Raman tensors and the Born charges, and r²SCAN+rVV10 finite displacements for the vibrations at Γ, in a clamped cell at 0 K and at low optical frequency", "program": "The DFT code, with our own scripts for combining those by Veithen, Gonze and Ghosez's formula", "known_error": "In our tests on ten bulk crystals with gaps over 1.5 eV in r²SCAN, a main entry was typically 16% from the measured one and 0.6 to 1.3 times it, but three or four times off against films of AlN and GaN, and other entries were rougher."}, "notes": ["r is in Voigt's notation, with x, y and z along a, b and c. Symmetry gives the entries that aren't listed, and all change sign in the inverted crystal.", "Each largest value is over all polarisations of the light and directions of the field. The field's sense, which isn't given, is the one that makes r positive, and its parts' signs follow that.", "A field E changes the refractive index n by −n³rE/2.", "The remaining notes are on the crystal's structure and ground state.", "The gap in r²SCAN+rVV10 is typically 20 to 30% too narrow, by our tests."], "caution": "The crystal's structure or ground state is in some doubt; see the notes after the results.", "structure": {"cell": {"a": 4.597, "b": 4.745, "c": 8.902}, "sites": [["P", "4a", 0.3104, 0.1588, 0.0941], ["O", "4a", 0.134, 0.2812, 0.9558], ["O", "4a", 0.2365, 0.2608, 0.2421], ["F", "4a", 0.2192, 0.158, 0.5698]], "relaxed_in": "r²SCAN+rVV10", "starting_structure": "a calculated one from the Open Quantum Materials Database"}, "values": {"largest_r_pm_per_V": 0.51, "largest_n3r_pm_per_V": 1.78, "largest_n3r_over_the_permittivity_along_the_field_pm_per_V": 0.44, "of_the_largest_r": {"light_polarised": "at θ = 55° from z and φ = 49° from x", "field": "at θ = 53° from z and φ = 36° from x", "electrons_part_pm_per_V": 0.06, "ions_part_pm_per_V": 0.45, "clamped_permittivity_along_the_field": 4.53, "vibrations_that_give_most": [{"frequency_cm-1": 334, "part_pm_per_V": 0.28, "kinetic_energy": "51% on F, 32% on O and 16% on P"}, {"frequency_cm-1": 467, "part_pm_per_V": -0.2, "kinetic_energy": "48% on O, 41% on P and 10% on F"}, {"frequency_cm-1": 96, "part_pm_per_V": 0.16, "kinetic_energy": "48% on O, 41% on F and 11% on P"}]}, "of_the_largest_n3r_over_the_permittivity": {"light_polarised": "at θ = 75° from z and φ = 43° from x", "field": "at θ = 16° from z and φ = 53° from x", "refractive_index": 1.514, "r_pm_per_V": 0.46, "electrons_part_pm_per_V": 0.05, "ions_part_pm_per_V": 0.41, "clamped_permittivity_along_the_field": 3.62, "vibrations_that_give_most": [{"frequency_cm-1": 391, "part_pm_per_V": 0.11, "kinetic_energy": "53% on O, 34% on F and 13% on P"}, {"frequency_cm-1": 63, "part_pm_per_V": 0.1, "kinetic_energy": "37% on P, 36% on O and 27% on F"}]}, "r_pm_per_V": {"r41": 0.47, "r63": 0.45, "r52": 0.39}, "electrons_parts_pm_per_V": {"r41": 0.05, "r63": 0.05, "r52": 0.05}, "ions_parts_pm_per_V": {"r41": 0.41, "r63": 0.4, "r52": 0.35}, "refractive_indices_for_light_polarised": {"along a": 1.549, "along b": 1.472, "along c": 1.544}}, "ground_state": {"method": "r²SCAN+rVV10", "program": "dft", "energy_above_hull_meV_per_atom": 15, "magnetic_order": "none"}, "notes_on_the_results": {"notes": ["The electrons' response keeps r²SCAN's own gap, which is about 6.5 eV on its k-mesh, though a mesh can miss the band edges. The cell is clamped, as above its acoustic resonances, so the part that a piezoelectric strain adds is left out.", "The product n³r is largest for about the same light and field as r.", "The remaining notes are on the crystal's structure and ground state.", "The crystal's relaxation moved far from the starting structure."]}, "run_times": {"this_property": ["r²SCAN DFPT Raman tensors and χ⁽²⁾ with their ground state (16 atoms, 32 k-points, further k-points of its own for the field's response): 18 s on 16 vCPUs (AMD EPYC).", "r²SCAN+rVV10 finite-difference Γ-point phonons with their ground state (16 atoms, 48 k-points): 69 s on 16 vCPUs (Intel Xeon).", "r²SCAN DFPT permittivity and Born charges with their ground state (16 atoms, 48 k-points, further k-points of its own for the field's response): 12 s on 16 vCPUs (AMD EPYC).", "Together these used 26 vCPU-minutes."]}}